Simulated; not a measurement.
{"formula": "CaYAl3O7", "space_group": "P2_1", "property": "orbital make-up of the electronic states", "method": {"name": "r²SCAN, with Löwdin's projections of the states", "program": "our DFT code", "known_error": "In our tests on 61 crystals, our DFT code and VASP agreed within 0.05 eV on a centre and 1 point on a share nine times in ten, but another choice of orbitals often changes a share by 10 to 60% of itself, and typically moves a centre by 0.1 eV, or by 0.3 for an early metal's d and 0.7 for a metal's p."}, "notes": ["Our DFT code projects the states on free atoms' orbitals, made orthogonal by Löwdin's method, and our own script averages over energy, so counts and shares are approximate.", "A shell's centre is the mean energy of the middle 80% of its filled states, over all its element's atoms, and its marks are the means around their 10% and 90% points. Its count includes its share of the bonds, so a formally empty shell has one too.", "What a shell has below the lowest energy that is counted, as in the 2s bands of N, O and F, is left out, so its count can be short.", "Energies are from the valence-band top, and states are counted down to −12 eV. A shell may have gaps between its marks, so its centre is a mean and needn't be a level. Weight in a distant band can pull a mark far out, and the centre too.", "The shares of the highest filled and the lowest empty state are means over any states that are degenerate with them. Those within 0.3 eV can differ, since a flatter band nearby can outweigh that state.", "The empty d shell of Ca is projected on for the shares, and not for the counts.", "The d shells of Ca and Y are wide enough to take in part of the neighbours' states, so their weight in the filled states can be too high.", "The remaining notes are on the crystal's structure and ground state.", "The gap in r²SCAN is typically 20 to 30% too narrow, by our tests."], "caution": "Some of these results are doubtful; see the notes after them.", "values": {"filled_shells": {"Y 4d": {"electrons_per_atom": 1.1, "centre_eV": -2.15, "lower_mark_eV": -4.1, "upper_mark_eV": -0.7}, "Al 3p": {"electrons_per_atom": 0.7, "centre_eV": -2.92, "lower_mark_eV": -4.3, "upper_mark_eV": -1.3}, "O 2p": {"electrons_per_atom": 5.2, "centre_eV": -1.84, "lower_mark_eV": -4.0, "upper_mark_eV": -0.4}}, "shares_within_0.3_eV_of_the_valence_band_top_percent": {"O 2p": 94, "Al 3p": 1, "Ca 3d": 1, "Y 4d": 1, "the rest": 2}, "shares_within_0.3_eV_of_the_conduction_band_bottom_percent": {"Y 4d": 16, "O 2p": 8, "Ca 3d": 5, "Al 3p": 3, "the rest": 69}, "shares_of_the_highest_filled_state_percent": {"O 2p": 96, "Ca 3d": 1, "Al 3p": 1, "the rest": 2}, "shares_of_the_lowest_empty_state_percent": {"Y 4d": 13, "O 2p": 6, "Ca 3d": 4, "Al 3p": 1, "the rest": 76}}, "structure": {"cell": {"a": 5.044, "b": 7.675, "c": 7.693, "beta": 90.68}, "sites": [["Ca", "2a", 0.0224, 0, 0.0817], ["Y", "2a", 0.0063, 0.6798, 0.4053], ["Al", "2a", 0.4621, 0.1967, 0.8902], ["Al", "2a", 0.4545, 0.4851, 0.6027], ["Al", "2a", 0.5007, 0.8398, 0.7414], ["O", "2a", 0.2028, 0.9839, 0.4044], ["O", "2a", 0.1964, 0.6991, 0.1276], ["O", "2a", 0.2769, 0.4216, 0.4126], ["O", "2a", 0.2976, 0.0064, 0.8197], ["O", "2a", 0.3068, 0.3491, 0.7543], ["O", "2a", 0.3019, 0.6874, 0.6325], ["O", "2a", 0.3246, 0.2351, 0.093]], "relaxed_in": "r²SCAN", "starting_structure": "a calculated one from the Materials Project"}, "ground_state": {"method": "r²SCAN", "program": "our DFT code", "energy_above_hull_meV_per_atom": 30, "magnetic_order": "none"}, "notes_on_the_results": {"notes": ["The rest of the states lies in shells that aren't named, such as most elements' outer s, or in no orbital, as between the atoms. At the conduction-band bottom it is so large that the named shells are a poor description. Most metals' empty p shells aren't projected on, so their neighbours' counts and shares take in part of that weight.", "The remaining notes are on the crystal's structure and ground state.", "Learned potentials relaxed some other structures of this formula and put them higher, and DFT didn't calculate them, so one may still be lower."]}, "run_times": {"this_property": ["Our DFT code, r²SCAN single point with density of states, 2 runs (24 atoms, 80 k-points, 704-point k-mesh for the density of states): 74 to 86 s each on 16 vCPUs (AMD EPYC).", "Of these, the runs added for the analysis of the shells (methods run: r²SCAN) used 20 vCPU-minutes.", "Of these, the runs added for the analysis of the band edges (methods run: r²SCAN) used 23 vCPU-minutes.", "A calculation may also rest on runs that weren't added for it."]}}